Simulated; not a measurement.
{"formula": "TaMoSe2S2", "space_group": "P-6m2", "property": "Bader charges", "method": {"name": "r²SCAN+rVV10, with Bader's analysis of the density", "program": "our DFT code", "known_error": "In our tests on over 100 crystals, our DFT code's and VASP's mean charges of an element differed by 0.01 e in the median, and by about 0.3 e at most, in perchlorates, where our DFT code's match a calculation with all the electrons."}, "notes": ["A Bader charge is not an oxidation state: in a salt it's usually smaller, and in an alloy it also counts how the atoms share the space.", "Our own script averages the atoms' charges, and gives any maximum of the density on a bond between two like atoms of a non-metal or metalloid to those atoms.", "Electrons between the atoms, as in an electride, count as an atom's unless the density has a maximum there.", "The values leave out spin–orbit coupling."], "caution": "The crystal's structure or ground state is in some doubt; see the notes after the results.", "values": {"mean_charges_e": {"Ta": 1.85, "Mo": 1.07, "Se": -0.51, "S": -0.95}, "mean_basin_volumes_Å3": {"Ta": 12.6, "Mo": 13.8, "Se": 24.0, "S": 23.1}}, "structure": {"cell": {"a": 3.316, "c": 12.674}, "sites": [["Ta", "1a", 0, 0, 0], ["Mo", "1d", "1/3", "2/3", 0.5], ["Se", "2g", 0, 0, 0.3697], ["S", "2h", "1/3", "2/3", 0.123]], "relaxed_in": "r²SCAN+rVV10", "starting_structure": "a calculated one, made by putting other elements into a structure from the Materials Project or the Crystallography Open Database and relaxing it with the learned potential PET-OMat"}, "ground_state": {"method": "r²SCAN+rVV10", "program": "our DFT code", "energy_above_hull_meV_per_atom": 0, "magnetic_order": "ferromagnetic", "kind_of_order_is_decided_in_this_method": false}, "notes_on_the_results": {"notes": ["The remaining notes are on the crystal's structure and ground state.", "The magnetic order is undecided, since the lowest states are too close to rank with confidence. DFT often gives a metal weak moments that the real one lacks, so this one's may not be real.", "The moments vanish in a run with spin–orbit coupling, so the magnetic order that is given may exist only without it."]}, "run_times": {"this_property": ["Our DFT code, r²SCAN+rVV10 single point with Bader charges (6 atoms, 900 k-points, spin-polarised): 90 s on 4 vCPUs (AMD EPYC)."]}}